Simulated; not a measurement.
{"formula": "Ta2Co2Rh", "space_group": "P4/mbm", "property": "electric field gradients and quadrupole couplings", "method": {"name": "r²SCAN", "program": "dft", "known_error": "In our tests on 74 crystals, none a known magnet or with a U, 83 quadrupole couplings lay typically 10% from the measured ones, but small ones can be far off, and in four salts with nearly degenerate d orbitals Fe's Mössbauer splittings were mostly 1.6 to 3 times too large."}, "notes": ["The gradients are for atoms at rest. Vzz is the tensor's principal value of largest size. A coupling is the size of eQVzz/h, for the isotope's tabulated quadrupole moment Q (Stone, IAEA, INDC(NDS)-0833, 2021).", "Spin–orbit coupling is left out, which can move the gradients at and beside Ta. In our tests it moved some heavy elements' by next to nothing, and Bi's in Bi₂Se₃ by over half.", "The gradients are those of the magnetic state, whose order, uneven filling of the orbitals or slight distortion can give a site a gradient or an asymmetry that the structure's symmetry forbids. Where it makes a site's atoms differ, the largest is given. An NQR line leaves out the hyperfine field of that order, which would split it.", "The remaining notes are on the crystal's structure and ground state.", "r²SCAN puts the magnetic metals Cr, Fe and Co too low in energy beside many of their compounds, so one that has been made can seem unstable, most of all where that element is among its competing phases.", "r²SCAN can give a metal moments that are too large, or that the real one lacks, and can choose the wrong order."], "caution": "Some of these results are doubtful; see the notes after them.", "structure": {"cell": {"a": 6.826, "c": 2.979}, "sites": [["Ta", "4g", 0.1737, 0.6737, 0], ["Co", "4h", 0.373, 0.873, 0.5], ["Rh", "2b", 0, 0, 0.5]], "relaxed_in": "r²SCAN", "starting_structure": "a calculated one from the Alexandria database"}, "values": {"sites": {"Ta": {"Vzz_1e21_V_per_m2": 6.71, "asymmetry": 0.32, "isotope": "181Ta", "quadrupole_coupling_size_MHz": 514, "highest_NQR_line_MHz": 109}, "Co": {"Vzz_1e21_V_per_m2": 7.75, "asymmetry": 0.21, "Vzz_axis": "along c", "isotope": "59Co", "quadrupole_coupling_size_MHz": 78.7, "highest_NQR_line_MHz": 16.8}, "Rh": {"Vzz_1e21_V_per_m2": 5.92, "asymmetry": 0.0}}}, "ground_state": {"method": "r²SCAN", "program": "dft", "energy_above_hull_meV_per_atom": 65, "magnetic_order": "antiferromagnetic"}, "notes_on_the_results": {"notes": ["By Löwdin's projections, Co's d orbitals hold 7.87 electrons, and dxy + dx²−y² − (dxz + dyz)/2 − dz² is +0.09, with z along the axis of Vzz. These counts move charge from anions to cations, so they compare only between sites with like neighbours, and to about 0.03 electron. A positive imbalance makes Vzz more positive, but uneven p orbitals, which aren't counted, often outweigh it.", "At Ta and Rh, a coarser mesh of k-points may change the gradient by up to a quarter, or by 0.04 × 10²¹ V/m² where it is small."]}, "run_times": {"this_property": ["r²SCAN single point with electric field gradients, 2 runs (10 atoms, spin-polarised): 95 s (1,372 k-points) and 3.4 min (2,736 k-points) on 16 vCPUs (AMD EPYC).", "r²SCAN single point (10 atoms, 600 k-points, spin-polarised): 67 s on 16 vCPUs (AMD EPYC).", "Together these used 97 vCPU-minutes."]}}